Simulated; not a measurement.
{"formula": "Cd2SnSiAs4", "space_group": "I-42m", "property": "Mössbauer parameters", "of": {"nucleus": "119Sn"}, "method": {"name": "r²SCAN+rVV10", "program": "dft", "known_error": "In our tests its isomer shifts missed 27 measured ones by 0.12 mm/s on average, and its splittings were typically a quarter off, and too large for tin(II)."}, "notes": ["The parameters are for atoms at rest. Velocities are for the γ ray of 23.87 keV. The splitting has the sign of eQVzz, for the excited level's tabulated quadrupole moment Q of −132 mb (Stone, IAEA, INDC(NDS)-0833, 2021).", "The isomer shift is against CaSnO₃ or SnO₂, from the density at the nucleus by a straight line that is fitted to the measured shifts of 27 sites. How well it ranks similar crystals hasn't been tested.", "Spin–orbit coupling is left out, which can move the gradients at and beside Sn. In our tests it moved some heavy elements' by next to nothing, and Bi's in Bi₂Se₃ by over half."], "caution": "The crystal's structure or ground state is in some doubt; see the notes after the results.", "structure": {"cell": {"a": 5.803, "c": 12.229}, "sites": [["Cd", "4d", 0, 0.5, 0.25], ["Sn", "2a", 0, 0, 0], ["Si", "2b", 0, 0, 0.5], ["As", "8i", 0.2289, 0.2289, 0.3814]], "relaxed_in": "r²SCAN+rVV10", "starting_structure": "a calculated one from the Alexandria database"}, "values": {"sites": {"Sn": {"isomer_shift_mm_per_s": 1.88, "quadrupole_splitting_mm_per_s": -0.35, "Vzz_1e21_V_per_m2": 4.23, "asymmetry": 0, "Vzz_axis": "along c"}}}, "ground_state": {"method": "r²SCAN+rVV10", "program": "dft", "energy_above_hull_meV_per_atom": 48, "magnetic_order": "none"}, "notes_on_the_results": {"notes": ["By Löwdin's projections, Sn's valence shell holds 1.34 s and 2.16 p electrons, of which the p orbital along the axis of Vzz holds 0.69 electrons, and the two across it 0.74 each on average. These counts move charge from anions to cations, so they compare only between sites with like neighbours, and to about 0.03 electron. In our tests an imbalance of under 0.2 electron followed the gradient poorly. In a few test crystals an s electron was worth about +3.6 mm/s of shift, and a p electron −0.4.", "The remaining notes are on the crystal's structure and ground state.", "Another structure of this formula, one from OQMD in space group I-4, lies 46 meV per atom below the crystal.", "The ground state's bands, in r²SCAN+rVV10, touch or overlap only slightly, and that functional can close a real gap."]}, "run_times": {"this_property": ["r²SCAN+rVV10 single point with electric field gradients, 2 runs (8 atoms): 11 s (972 k-points) and 17 s (2,025 k-points) on 16 vCPUs (AMD EPYC).", "r²SCAN+rVV10 single point (8 atoms, 432 k-points): 36 s on 4 vCPUs (Intel Xeon).", "Together these used 9.9 vCPU-minutes."]}}